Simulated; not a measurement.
{"formula": "K5ClF4", "space_group": "R-3m", "property": "effective masses", "method": {"name": "r²SCAN without spin–orbit coupling or phonons, as the bare bands' conductivity masses, averaged over each edge's carriers at 300 K", "program": "The DFT code and BoltzTraP2 26.3.1", "known_error": "We have no test on bands as narrow as its holes', whose masses depend strongly on the functional, and whose real carriers often hop as small polarons, while in our tests the electrons' masses of 12 semiconductors were 8% off HSE06's."}, "notes": ["A carrier's mass is the harmonic mean over directions.", "The distance to the next band is the least at one k-point, among the states within 0.1 eV of the edge.", "Values are capped at 50 mₑ. A heavier mass is only rough, and the interpolation's noise can make it far too light.", "The remaining notes are on the crystal's structure and ground state.", "The gap of a halide in r²SCAN is typically 25 to 35% too narrow, by our tests."], "structure": {"cell": {"a": 3.892, "c": 47.742}, "sites": [["K", "3a", 0, 0, 0], ["K", "6c", 0, 0, 0.2093], ["K", "6c", 0, 0, 0.3952], ["Cl", "3b", 0, 0, 0.5], ["F", "6c", 0, 0, 0.0929], ["F", "6c", 0, 0, 0.3024]], "relaxed_in": "r²SCAN", "starting_structure": "a calculated one from the Alexandria database"}, "values": {"electron_mass_mₑ": 0.57, "electron_masses_by_direction_mₑ": {"in the ab plane": 0.56, "along c": 0.57}, "electron_density_of_states_mass_mₑ": 0.56, "effective_density_of_conduction_states_at_300_K_per_cm3": 1e+19, "conduction_bottom_at": "Γ", "distance_to_the_next_conduction_band_eV": 0.52, "hole_mass_mₑ": 3.8, "hole_masses_by_direction_mₑ": {"in the ab plane": 2.5, "along c": "over 50"}, "hole_density_of_states_mass_mₑ": 5.7, "effective_density_of_valence_states_at_300_K_per_cm3": 3.4e+20, "valence_top_at": "Γ", "distance_to_the_next_valence_band_eV": 0.0}, "ground_state": {"method": "r²SCAN", "program": "dft", "energy_above_hull_meV_per_atom": 27, "magnetic_order": "none"}, "notes_on_the_results": {"notes": ["Holes, whose edge lies at Γ: 2.55 mₑ in the ab plane and over 100000 along c, with a harmonic mean of 3.83. Their density-of-states mass, with all bands and valleys, is 5.69 mₑ. Two bands meet at the edge, to within 5 meV."]}, "run_times": {"this_property": ["r²SCAN single point with band energies, 5 runs (10 atoms, 49 k-points): from 5 s (bands at 1 k-point) to 14 s (bands at 64 k-points) on 4 vCPUs (Intel Xeon), summing to 45 s.", "r²SCAN single point with band energies, 2 runs (10 atoms, 49 k-points, bands at 320 k-points): 8 to 10 s each on 16 vCPUs (Intel Xeon).", "BoltzTraP2, band interpolation and Boltzmann transport (10 atoms, 4 bands, 177 irreducible k-points): 7 s on 4 vCPUs (Intel Xeon).", "Together these used 8.3 vCPU-minutes."]}}